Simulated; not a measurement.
{"formula": "Ag2CoSn3Se8", "space_group": "R-3m", "property": "Mössbauer parameters", "of": {"nucleus": "119Sn"}, "method": {"name": "r²SCAN", "program": "dft", "known_error": "In our tests its isomer shifts missed 27 measured ones by 0.12 mm/s on average, and its splittings were typically a quarter off, and too large for tin(II)."}, "notes": ["The parameters are for atoms at rest. Velocities are for the γ ray of 23.87 keV. The splitting has the sign of eQVzz, for the excited level's tabulated quadrupole moment Q of −132 mb (Stone, IAEA, INDC(NDS)-0833, 2021).", "The hyperfine field rests on the calculated magnetic order, leaves out its orbital and dipolar parts, and isn't given as a value. At Sb in Pd₂MnSb it was 15% too large (Phys. Rev. C 13, OSTI 7362589).", "The isomer shift is against CaSnO₃ or SnO₂, from the density at the nucleus by a straight line that is fitted to the measured shifts of 27 sites. How well it ranks similar crystals hasn't been tested.", "Spin–orbit coupling is left out, which can move the gradients at and beside Sn. In our tests it moved some heavy elements' by next to nothing, and Bi's in Bi₂Se₃ by over half.", "The gradients are those of the magnetic state, whose order, uneven filling of the orbitals or slight distortion can give a site a gradient or an asymmetry that the structure's symmetry forbids.", "The remaining notes are on the crystal's structure and ground state.", "Without a U, r²SCAN can turn an insulating sulfide or selenide with moments into a metal, as r²SCAN did GaV₄S₈ in our tests, though most such metals had no gap in HSE06 either.", "r²SCAN can give a metal moments that are too large, or that the real one lacks, and can choose the wrong order."], "structure": {"cell": {"a": 7.914, "c": 18.895}, "sites": [["Ag", "6c", 0, 0, 0.3912], ["Co", "3a", 0, 0, 0], ["Sn", "9d", 0.5, 0, 0.5], ["Se", "6c", 0, 0, 0.2483], ["Se", "18h", 0.1468, 0.8532, 0.0796]], "relaxed_in": "r²SCAN", "starting_structure": "a calculated one, made by putting other elements into a structure from the Materials Project or the Crystallography Open Database and relaxing it with the learned potential PET-OMat"}, "values": {"sites": {"Sn": {"isomer_shift_mm_per_s": 1.66, "quadrupole_splitting_mm_per_s": 0.34, "Vzz_1e21_V_per_m2": -3.89, "asymmetry": 0.62, "Vzz_axis": "at 40° to its shortest bond (to Se)", "contact_hyperfine_field_T": null}}}, "ground_state": {"method": "r²SCAN", "program": "dft", "energy_above_hull_meV_per_atom": 4, "magnetic_order": "ferromagnetic"}, "notes_on_the_results": {"notes": ["At Sn the calculation gives a contact hyperfine field of −10.8 T, counted as positive along the crystal's net spin moment.", "By Löwdin's projections, Sn's valence shell holds 1.33 s and 2.03 p electrons, of which the p orbital along the axis of Vzz holds 0.69 electrons, and the two across it 0.67 each on average. These counts move charge from anions to cations, so they compare only between sites with like neighbours, and to about 0.03 electron. In our tests an imbalance of under 0.2 electron followed the gradient poorly. In a few test crystals an s electron was worth about +3.6 mm/s of shift, and a p electron −0.4."]}, "run_times": {"this_property": ["r²SCAN single point with electric field gradients, 2 runs (14 atoms, spin-polarised): 81 s (7×7×7 k-mesh) and 2.1 min (8×8×8 k-mesh) on 16 vCPUs (Intel Xeon).", "r²SCAN single point (14 atoms, 400 k-points, spin-polarised): 80 s on 16 vCPUs (Intel Xeon).", "Together these used 77 vCPU-minutes."]}}